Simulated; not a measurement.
{"formula": "CaCuSn", "space_group": "Pnma", "property": "orbital make-up of the electronic states", "method": {"name": "r²SCAN, with Löwdin's projections of the states", "program": "our DFT code", "known_error": "In our tests on 61 crystals, our DFT code and VASP agreed within 0.05 eV on a centre and 1 point on a share nine times in ten, but another choice of orbitals often changes a share by 10 to 60% of itself, and typically moves a centre by 0.1 eV, or by 0.3 for an early metal's d and 0.7 for a metal's p."}, "notes": ["Our DFT code projects the states on free atoms' orbitals, made orthogonal by Löwdin's method, and our own script averages over energy, so counts and shares are approximate.", "A shell's centre is the mean energy of the middle 80% of its filled states, over all its element's atoms, and its marks are the means around their 10% and 90% points. Its count includes its share of the bonds, so a formally empty shell has one too.", "Energies are from the Fermi level, and states are counted down to −12 eV, or −17 for Sn 5s and Sn 5p. A shell may have gaps between its marks, so its centre is a mean and needn't be a level. Weight in a distant band can pull a mark far out, and the centre too.", "Densities of states are of both spins, and are converged to about 5%, except beside narrow peaks and in dips. Those at the Fermi level are averaged over about 0.1 eV, so beside a steep edge they take in its tail.", "The rest of the states lies in shells that aren't named, such as most elements' outer s, or in no orbital, as between the atoms. Most metals' empty p shells aren't projected on, so their neighbours' counts and shares take in part of that weight.", "The empty d shell of Ca is projected on for the shares, and not for the counts.", "The d shell of Ca is wide enough to take in part of the neighbours' states, so its weight at the Fermi level can be too high.", "These states are calculated without spin–orbit coupling, which would split Sn 5p."], "structure": {"cell": {"a": 7.376, "b": 4.555, "c": 7.861}, "sites": [["Ca", "4c", 0.0075, 0.25, 0.2028], ["Cu", "4c", 0.3098, 0.25, 0.9155], ["Sn", "4c", 0.1926, 0.25, 0.5878]], "relaxed_in": "r²SCAN", "starting_structure": "a calculated one from the Alexandria database"}, "values": {"filled_shells": {"Cu 3d": {"electrons_per_atom": 9.8, "centre_eV": -3.0, "lower_mark_eV": -3.5, "upper_mark_eV": -2.4}, "Sn 5s": {"electrons_per_atom": 1.6, "centre_eV": -7.41, "lower_mark_eV": -8.7, "upper_mark_eV": -3.1}, "Sn 5p": {"electrons_per_atom": 3.8, "centre_eV": -2.21, "lower_mark_eV": -4.4, "upper_mark_eV": -0.4}}, "states_at_the_fermi_level_per_eV_per_atom": 0.44, "mean_states_per_eV_per_atom_in_ranges_from_the_fermi_level": {"−1.5 to 0 eV": 0.54, "−0.3 to 0 eV": 0.45, "0 to 0.3 eV": 0.38, "0 to 1.5 eV": 0.28}, "shares_at_the_fermi_level_percent": {"Sn 5p": 51, "Ca 3d": 28, "Cu 3d": 10, "Sn 5s": 2, "the rest": 8}, "states_at_the_fermi_level_per_eV_per_atom_of_its_element": {"Ca 3d": 0.38, "Cu 3d": 0.14, "Sn 5s": 0.022, "Sn 5p": 0.68}}, "ground_state": {"method": "r²SCAN", "program": "our DFT code", "energy_above_hull_meV_per_atom": 7, "magnetic_order": "none"}, "notes_on_the_results": {"notes": ["Within 1.5 eV of the Fermi level the density of states, per eV and atom and averaged over about 0.1 eV, is highest (0.66) at −1.30 eV. Within 1.5 eV of the Fermi level it is lowest (0.16) at +1.05 eV."]}, "run_times": {"this_property": ["Our DFT code, r²SCAN single point with density of states, 2 runs (12 atoms, 200 k-points, 1,215-point k-mesh for the density of states): 47 to 51 s each on 16 vCPUs (Intel Xeon).", "Of these, the runs added for the analysis of the shells (methods run: r²SCAN) used 13 vCPU-minutes.", "Of these, the runs added for the analysis of the Fermi level (methods run: r²SCAN) used 14 vCPU-minutes.", "A calculation may also rest on runs that weren't added for it."]}}